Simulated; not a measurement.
{"formula": "BaAgSeF", "space_group": "P4/nmm", "property": "dielectric response", "method": {"name": "r²SCAN perturbation theory, at 0 K", "program": "dft", "known_error": "In our tests against measurements, in r²SCAN, electronic permittivities over 5, in transition metals' compounds, were typically 16% too high (12 crystals), and static ones under 20 in those compounds were 13% off (10, mostly measured at room temperature)."}, "notes": ["The indices and the reflectance, at normal incidence, hold well below the gap and above the vibrations, and the polarisability is by Clausius and Mossotti's relation. A single permittivity is a mean over directions, and the single index and the reflectance follow from the mean electronic permittivity. The principal indices are listed lowest first, and the birefringence is their spread.", "Tensors have x along a and y in the plane of a and b, and a Born tensor is that of the atom at its site's listed position, with a row for each direction of the field.", "The listed frequencies are harmonic, at Γ and transverse, with each degenerate set given once. Stability away from Γ wasn't calculated.", "The remaining notes are on the crystal's structure and ground state.", "r²SCAN puts Cu's and Ag's filled d levels too high, so such a compound's gap is typically 0.6 to 1.1 eV too narrow, and can close."], "structure": {"origin_choice": 2, "cell": {"a": 4.354, "c": 9.489}, "sites": [["Ag", "2a", 0.75, 0.25, 0], ["Ba", "2c", 0.25, 0.25, 0.3411], ["Se", "2c", 0.25, 0.25, 0.8185], ["F", "2b", 0.75, 0.25, 0.5]], "relaxed_in": "r²SCAN", "starting_structure": "a calculated one from the Materials Project"}, "values": {"static_permittivity": 14.1, "electronic_permittivity": 5.08, "ionic_permittivity": 9.01, "refractive_index": 2.25, "principal_refractive_indices": [2.071, 2.342, 2.342], "birefringence": 0.271, "reflectance_below_the_gap": 0.149, "electronic_polarisability_Å3_per_formula_unit": 12.4, "static_permittivity_tensor": [[14.8, 0, 0], [0, 14.8, 0], [0, 0, 12.7]], "electronic_permittivity_tensor": [[5.48, 0, 0], [0, 5.48, 0], [0, 0, 4.29]], "born_charges_e": [{"site": "Ag", "mean": 1.02, "tensor": [[1.25, 0, 0], [0, 1.25, 0], [0, 0, 0.56]]}, {"site": "Ba", "mean": 2.98, "tensor": [[2.79, 0, 0], [0, 2.79, 0], [0, 0, 3.36]]}, {"site": "Se", "mean": -2.24, "tensor": [[-2.57, 0, 0], [0, -2.57, 0], [0, 0, -1.57]]}, {"site": "F", "mean": -1.76, "tensor": [[-1.46, 0, 0], [0, -1.46, 0], [0, 0, -2.35]]}], "infrared_active_frequencies_cm-1": [49, 76, 99, 121, 201, 268], "permittivity_that_each_adds": [0.59, 0.83, 4.26, 1.26, 1.35, 0.71], "other_optical_frequencies_cm-1": [55, 68, 86, 121, 132, 160, 206, 247], "highest_polar_longitudinal_frequency_cm-1": 338}, "ground_state": {"method": "r²SCAN", "program": "dft", "energy_above_hull_meV_per_atom": 0, "magnetic_order": "none"}, "notes_on_the_results": {"notes": ["Of the 9.01 that the ions add to the mean permittivity, 4.26 comes from the vibration at 99 cm⁻¹ (kinetic energy 76% Se and 18% Ba), 1.35 from that at 201 cm⁻¹ (89% F and 11% Ba) and 1.26 from that at 121 cm⁻¹ (57% Se and 37% Ag). The lowest vibration that adds 0.1 or more is at 49 cm⁻¹ (64% Ag and 31% Ba), and adds 0.59. The polar vibrations' mean frequency, weighted by what each adds and taken over inverse squares, is 97 cm⁻¹.", "The lowest optical vibration's kinetic energy is 64% Ag and 31% Ba, and the highest one's 87% F.", "The structure's symmetry forbids piezoelectricity."]}, "run_times": {"this_property": ["r²SCAN DFPT Γ-point phonons, permittivity and Born charges with their ground state (8 atoms, 72 k-points, 576-point k-mesh for the field's response in a reduced basis): 2.7 min on 16 vCPUs (Intel Xeon)."]}}